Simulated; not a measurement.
{"formula": "BaSrMgSb2", "space_group": "Cmc2_1", "property": "second-order optical susceptibility", "method": {"name": "r²SCAN perturbation theory to third order, for the electrons at low frequency with the ions held, on the structure from r²SCAN+rVV10", "program": "The DFT code, with our own scripts for the figures over directions", "known_error": "In our tests on CdTe, ZnGeP₂, GaAs and ZnO, whose gaps in r²SCAN are under 1.5 eV, the largest entries were 1.2, 1.2, 1.35 and 3.2 times those measured with infrared light (ZnO's by Zu et al., arXiv:2304.14532), and a smaller entry was far rougher."}, "notes": ["The response has local fields but no excitons, and keeps r²SCAN's own gap, which is about 0.9 eV on its k-mesh, though a mesh can miss the band edges.", "d is half of χ⁽²⁾, in Voigt's notation with x, y and z along a, b and c. Symmetry, and Kleinman's at low frequency, gives the entries that aren't listed, and all change sign in the inverted crystal.", "A powder's d is Kurtz and Perry's root mean square over orientations, which ignores phase matching. The largest d is a size, without its sign.", "A direction in square brackets is a lattice vector's.", "The values leave out spin–orbit coupling.", "The remaining notes are on the crystal's structure and ground state.", "Without spin–orbit coupling, a narrow gap in r²SCAN+rVV10 of a compound of Sb, Te, Hg or Tl can be too wide as well as too narrow.", "With spin–orbit coupling a gap in r²SCAN+rVV10 is usually too narrow, so it needn't be nearer the real one than the gap without."], "values": {"powder_d_pm_per_V": 7.93, "largest_d_with_pump_and_harmonic_polarised_alike_pm_per_V": 12.5, "light_polarised_for_that_d": "along [101]", "d_pm_per_V": {"d33": -11.5, "d31": -7.6, "d32": 6.98}, "refractive_indices_for_light_polarised": {"along a": 2.984, "along b": 2.937, "along c": 2.915}, "miller_ratio_pm_per_V": 0.018}, "structure": {"cell": {"a": 4.859, "b": 18.619, "c": 7.819}, "sites": [["Ba", "4a", 0, 0.2013, 0], ["Sr", "4a", 0, 0.0248, 0.3027], ["Mg", "4a", 0, 0.4072, 0.1441], ["Sb", "4a", 0, 0.1652, 0.5544], ["Sb", "4a", 0, 0.4401, 0.5157]], "relaxed_in": "r²SCAN+rVV10", "starting_structure": "a calculated one, made by putting other elements into a structure from the Materials Project or the Crystallography Open Database and relaxing it with the learned potential PET-OMat"}, "ground_state": {"method": "r²SCAN+rVV10", "program": "dft", "energy_above_hull_meV_per_atom": 0, "magnetic_order": "none"}, "notes_on_the_results": {"notes": ["Miller's ratio is the powder's d over the cube of the mean linear susceptibility. The run bounds its own numerical error at 0.17 pm/V in an entry of d."]}, "run_times": {"this_property": ["r²SCAN DFPT Raman tensors and χ⁽²⁾ with their ground state (10 atoms, 75 k-points, 600-point k-mesh for the density and further k-points of its own for the field's response): 8.4 min on 16 vCPUs (AMD EPYC)."]}}